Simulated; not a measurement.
{"material": "amorphous SiO₂/largely crystalline HfO₂ with an oxide layer of 75% Ba and 25% Y", "family": "dipole layers between amorphous silica and largely crystalline hafnia", "design": {"dopant": "Ba", "codopant": "Y", "share": 25}, "added_cations_1e14_per_cm2": {"Ba": 5.44, "Y": 1.81}, "method": "Learned potentials made this structure. NEP89 quenched the two films, and PET-MAD relaxed them, and then, with every mass set to 25 u, melted the middle of the stack at 5000 K, held it at 3200 K for 4.5 ps, cooled it to 1400 K in 9 ps and then to 100 K, and relaxed it. r²SCAN at 500 eV (PAW, Γ point, dipole correction) then relaxed it for up to 12 steps, towards 0.12 eV/Å. Atoms tagged 0 stayed where the potentials put them, and those tagged 2 moved as one body. The undoped stacks' and crystalline oxides' values were calculated beforehand in the DFT code, with the same PAW files. A threshold shift is the vacuum step of a blank, which is the same stack with a layer of HfO₂, less this stack's.", "check_against_measurements": "This method missed its check: for six elements, differences between mean shifts were 0.32 V off, where 0.25 was allowed and predicting no change gives 0.44. That supports a large change's direction, and not its size. The other quantities are unchecked. No measured shift was compared for Ba. Measured with Y alone, in other stacks: −0.14 V for 0.1 nm of its oxide, and −0.22 V for 0.7 nm (Zheng et al., IEEE Transactions on Electron Devices, 2022).", "limits": "There is no silicon channel, gate metal or fixed charge, and the layer was put at the interface by hand. The potentials have no explicit long-range electrostatics. PET-MAD's energies favour large dipoles more than r²SCAN's do, so it probably exaggerates differences between layers. The slab's free faces can set its gap. The melt's height is fixed by an assumed volume for each oxide, which the added thickness mostly repeats.", "note": "This is one small glass. Its step scatters from glass to glass by 0.6 to 1.2 V, depending on the layer, so only the mean of many is a prediction. A state's shares are as the DFT code divides it among the atoms, and another division would give other shares.", "zero_of_the_shifts": "The blank only adds HfO₂ to HfO₂, which should shift nothing, yet its vacuum step lies 0.26 ± 0.05 V from that of the stack with no layer, for an unknown cause. So the zero of these shifts is unsure by about that much, and those from the blank were mostly more negative than the measured ones.", "threshold_shift_of_all_cells_V": {"mean": -1.22, "standard_error": 0.086, "cells": 128, "mean_from_the_stack_with_no_layer": -0.955}, "r2SCAN": {"vacuum_step_hafnia_less_silica_eV": -0.689, "slab_gap_eV": 3.603, "highest_filled_state_shares": {"Si": 0.0, "O": 0.94, "Hf": 0.04, "Ba": 0.01, "Y": 0.01}, "lowest_empty_state_shares": {"Si": 0.0, "O": 0.46, "Hf": 0.54, "Ba": 0.0, "Y": 0.0}, "threshold_shift_V": -0.471, "largest_force_left_eV_per_angstrom": 0.085, "dopants": {"Ba": {"effective_coordination_number": 5.56, "oxygen_bond_angstrom": 2.724, "share_of_its_oxygens_on_Si": 0.78, "share_of_its_oxygens_on_Hf": 0.3}, "Y": {"effective_coordination_number": 6.26, "oxygen_bond_angstrom": 2.323, "share_of_its_oxygens_on_Si": 0.25, "share_of_its_oxygens_on_Hf": 0.75}}, "Si_O_Si_bridges": 42, "oxygens_on_one_Si": 13, "O_O_bonds": 0}, "structure_from_the_learned_potentials": {"cell_angstrom": [10.5, 10.5, 30.0], "elements": "Si Si O O Si O Si O Si Si O O O O O O Si O O Si O O Si O O O O O Si O O O O Si O O Si Si O O Si O Si Si O O Si Si O O O O O O Si O O O O O O O Si O O Si O Si Si O O Si O O O O O O Hf O Hf O O O Hf O O O O O O O Hf O O Hf O O O Hf O Hf Hf Hf Hf O Hf O Hf Hf O Hf O O O O O Hf O O Hf Hf O O Hf Hf O O O O O O O O O Hf Hf O O O Hf O Hf Hf Ba O O Y O Ba O Ba Y O O O Ba Ba Ba O O", "tags": "01010000111000011101111001001111111001100001110001010110001110011110111022211112211121111122122211112122122121122121211221212111121112221121111211111111111111111", "positions_angstrom": [[4.026, 0.804, 6.184], [9.424, 2.233, 15.537], [7.85, 9.579, 5.338], [8.208, 4.45, 9.245], [6.425, 9.243, 6.096], [7.815, 1.216, 8.552], [9.622, 6.257, 6.013], [5.628, 2.714, 8.831], [2.327, 9.567, 12.026], [3.471, 3.315, 11.875], [1.518, 6.552, 9.052], [0.784, 2.546, 5.493], [5.471, 4.987, 5.544], [0.204, 5.222, 5.313], [9.85, 6.064, 7.632], [7.748, 6.945, 9.961], [6.761, 1.876, 9.639], [2.457, 9.294, 13.577], [6.724, 6.075, 7.605], [7.164, 5.685, 9.118], [0.041, 4.508, 9.874], [3.684, 3.785, 10.319], [9.097, 3.629, 10.442], [9.876, 7.841, 5.666], [8.093, 5.905, 5.504], [3.694, 10.169, 11.37], [2.8, 4.302, 5.432], [1.184, 4.244, 7.506], [8.685, 4.308, 13.496], [5.942, 0.773, 10.508], [1.853, 9.495, 9.042], [2.031, 1.657, 9.663], [4.425, 0.91, 15.841], [4.762, 4.062, 9.137], [5.73, 5.214, 9.744], [3.598, 0.368, 7.718], [8.024, 10.09, 8.462], [1.275, 8.099, 9.649], [5.908, 10.354, 12.969], [4.524, 2.376, 6.028], [1.084, 0.961, 5.796], [5.212, 10.276, 5.712], [9.383, 9.387, 5.908], [1.102, 1.732, 10.999], [9.629, 0.637, 15.251], [4.398, 2.032, 12.272], [1.238, 4.073, 5.894], [2.177, 0.593, 8.506], [4.113, 4.438, 7.685], [3.716, 1.848, 18.182], [6.049, 7.687, 5.697], [1.88, 8.175, 11.204], [2.629, 0.649, 5.316], [8.151, 9.559, 9.97], [4.99, 1.638, 17.131], [6.734, 9.429, 7.698], [9.28, 9.691, 7.513], [1.032, 0.646, 7.384], [7.71, 2.618, 10.732], [1.866, 2.805, 11.957], [10.174, 8.035, 9.775], [10.432, 10.447, 5.215], [4.257, 4.004, 6.128], [5.765, 3.044, 16.953], [9.143, 4.377, 11.908], [8.739, 8.118, 10.508], [10.086, 2.185, 10.697], [0.467, 5.274, 8.526], [5.011, 0.527, 11.848], [1.133, 0.268, 11.76], [8.892, 8.264, 12.074], [6.55, 6.152, 6.011], [5.416, 9.803, 23.973], [7.882, 8.384, 22.631], [2.867, 9.927, 24.086], [0.931, 9.943, 20.385], [1.133, 1.334, 18.594], [0.081, 1.177, 22.069], [2.152, 3.08, 18.928], [10.39, 9.954, 24.129], [9.718, 1.38, 23.776], [3.599, 10.23, 19.879], [0.183, 8.246, 22.152], [3.314, 8.281, 18.229], [9.485, 4.717, 23.644], [9.822, 5.265, 14.171], [8.797, 10.023, 20.501], [7.465, 9.173, 16.77], [8.715, 5.209, 18.129], [0.152, 4.795, 22.051], [2.978, 6.584, 24.014], [7.906, 4.532, 22.46], [4.874, 1.369, 20.042], [0.482, 3.043, 23.923], [8.351, 6.41, 24.104], [6.638, 9.988, 22.403], [5.93, 0.769, 18.193], [6.071, 6.754, 16.028], [5.35, 5.078, 21.912], [2.21, 6.498, 18.494], [5.446, 1.328, 22.168], [4.615, 8.436, 19.919], [4.121, 8.266, 23.525], [1.811, 3.039, 22.397], [7.454, 9.868, 18.709], [2.634, 8.293, 22.11], [1.523, 9.99, 22.48], [9.175, 0.388, 18.199], [4.173, 1.08, 23.777], [10.039, 1.16, 19.908], [1.764, 6.305, 16.586], [9.543, 8.059, 23.681], [0.291, 6.47, 23.985], [5.384, 8.156, 21.865], [2.712, 4.831, 22.17], [0.797, 4.656, 18.498], [5.699, 1.77, 24.785], [4.8, 4.726, 19.884], [8.911, 6.471, 20.733], [8.569, 2.99, 24.485], [6.847, 6.358, 22.587], [9.938, 4.826, 20.044], [7.957, 0.9, 23.055], [9.081, 7.11, 16.228], [4.241, 4.967, 23.679], [7.374, 6.95, 17.529], [1.031, 6.523, 20.296], [6.133, 10.176, 20.436], [6.274, 5.312, 18.628], [3.398, 3.044, 23.848], [3.886, 6.57, 20.049], [6.135, 8.136, 18.773], [3.356, 4.702, 18.416], [5.47, 6.796, 23.961], [2.651, 1.175, 22.256], [1.605, 6.494, 22.416], [7.427, 3.57, 18.254], [8.669, 8.175, 18.665], [5.93, 4.323, 24.465], [0.887, 3.019, 20.503], [1.982, 9.892, 18.532], [6.082, 2.997, 19.778], [9.978, 8.194, 20.142], [6.759, 2.837, 23.546], [1.944, 1.174, 14.841], [0.69, 8.278, 18.454], [3.477, 4.509, 12.917], [9.781, 9.267, 16.713], [7.217, 4.88, 13.732], [5.064, 4.603, 15.056], [1.585, 9.933, 16.595], [7.698, 7.386, 14.102], [10.371, 5.25, 16.408], [0.328, 3.032, 15.771], [8.402, 2.806, 16.651], [8.838, 2.749, 14.019], [1.113, 5.684, 12.296], [4.182, 8.817, 15.685], [8.391, 0.499, 12.512], [3.551, 2.997, 20.469], [8.901, 2.986, 19.681]]}, "structure_after_r2SCAN": {"cell_angstrom": [10.5, 10.5, 30.0], "elements": "Si Si O O Si O Si O Si Si O O O O O O Si O O Si O O Si O O O O O Si O O O O Si O O Si Si O O Si O Si Si O O Si Si O O O O O O Si O O O O O O O Si O O Si O Si Si O O Si O O O O O O Hf O Hf O O O Hf O O O O O O O Hf O O Hf O O O Hf O Hf Hf Hf Hf O Hf O Hf Hf O Hf O O O O O Hf O O Hf Hf O O Hf Hf O O O O O O O O O Hf Hf O O O Hf O Hf Hf Ba O O Y O Ba O Ba Y O O O Ba Ba Ba O O", "tags": "01010000111000011101111001001111111001100001110001010110001110011110111022211112211121111122122211112122122121122121211221212111121112221121111211111111111111111", "positions_angstrom": [[4.026, 0.804, 6.184], [8.684, 2.403, 15.477], [7.85, 9.579, 5.338], [8.198, 4.454, 9.188], [6.425, 9.243, 6.096], [7.815, 1.216, 8.552], [9.622, 6.257, 6.013], [5.628, 2.714, 8.831], [2.248, 9.626, 12.047], [3.384, 3.357, 11.808], [1.488, 6.573, 9.053], [0.784, 2.546, 5.493], [5.471, 4.987, 5.544], [0.204, 5.222, 5.313], [9.85, 6.064, 7.632], [7.726, 6.95, 9.961], [6.75, 1.876, 9.633], [2.295, 9.377, 13.602], [6.724, 6.075, 7.605], [7.151, 5.688, 9.119], [0.038, 4.486, 9.845], [3.62, 3.788, 10.253], [9.082, 3.65, 10.389], [9.876, 7.841, 5.666], [8.093, 5.905, 5.504], [3.6, 10.275, 11.393], [2.8, 4.302, 5.432], [1.184, 4.244, 7.506], [8.484, 4.546, 13.315], [5.919, 0.785, 10.516], [1.811, 9.499, 9.045], [1.999, 1.663, 9.648], [3.688, 1.114, 15.641], [4.754, 4.059, 9.131], [5.72, 5.206, 9.748], [3.598, 0.368, 7.718], [8.024, 10.09, 8.462], [1.257, 8.105, 9.686], [5.816, 10.387, 12.956], [4.524, 2.376, 6.028], [1.084, 0.961, 5.796], [5.212, 10.276, 5.712], [9.383, 9.387, 5.908], [1.044, 1.735, 10.961], [8.834, 0.803, 15.152], [4.415, 2.147, 12.232], [1.238, 4.073, 5.894], [2.177, 0.593, 8.506], [4.113, 4.438, 7.685], [2.77, 1.931, 17.996], [6.049, 7.687, 5.697], [1.904, 8.212, 11.221], [2.629, 0.649, 5.316], [8.158, 9.558, 9.965], [4.101, 1.773, 17.022], [6.734, 9.429, 7.698], [9.28, 9.691, 7.513], [1.032, 0.646, 7.384], [7.679, 2.653, 10.71], [1.816, 2.784, 11.935], [10.167, 8.001, 9.952], [10.432, 10.447, 5.215], [4.257, 4.004, 6.128], [4.895, 3.172, 16.948], [9.122, 4.451, 11.814], [8.68, 8.119, 10.578], [10.036, 2.198, 10.666], [0.467, 5.274, 8.526], [4.942, 0.6, 11.842], [1.023, 0.272, 11.716], [8.68, 8.293, 12.148], [6.55, 6.152, 6.011], [4.407, 9.889, 23.877], [6.872, 8.47, 22.534], [1.857, 10.013, 23.99], [-0.01, 10.038, 20.308], [0.215, 1.413, 18.541], [-0.94, 1.304, 21.96], [1.23, 3.18, 18.793], [9.38, 10.04, 24.033], [8.708, 1.466, 23.68], [2.688, 10.333, 19.794], [-0.831, 8.331, 22.056], [2.416, 8.403, 18.154], [8.475, 4.804, 23.548], [9.657, 5.338, 14.091], [7.874, 10.105, 20.347], [6.541, 9.266, 16.585], [7.863, 5.322, 17.984], [-0.858, 4.886, 21.953], [1.968, 6.67, 23.918], [6.896, 4.618, 22.364], [3.947, 1.462, 19.938], [-0.528, 3.129, 23.827], [7.341, 6.496, 24.008], [5.628, 10.074, 22.307], [4.968, 0.813, 18.059], [5.413, 6.634, 15.81], [4.355, 5.142, 21.813], [1.353, 6.582, 18.434], [4.436, 1.414, 22.072], [3.74, 8.541, 19.779], [3.112, 8.352, 23.429], [0.801, 3.125, 22.301], [6.537, 9.964, 18.565], [1.624, 8.379, 22.014], [0.513, 10.076, 22.384], [8.192, 0.573, 18.064], [3.163, 1.166, 23.681], [9.101, 1.269, 19.789], [0.932, 6.478, 16.546], [8.534, 8.145, 23.585], [-0.719, 6.556, 23.889], [4.382, 8.262, 21.766], [1.702, 4.918, 22.074], [-0.069, 4.8, 18.403], [4.689, 1.856, 24.689], [3.912, 4.795, 19.762], [7.978, 6.581, 20.578], [7.559, 3.076, 24.389], [5.838, 6.444, 22.491], [9.047, 4.952, 19.925], [6.947, 0.986, 22.959], [8.259, 7.247, 16.05], [3.231, 5.053, 23.583], [6.562, 6.998, 17.362], [0.099, 6.622, 20.207], [5.221, 10.238, 20.311], [5.444, 5.404, 18.594], [2.388, 3.13, 23.752], [3.03, 6.663, 19.917], [5.198, 8.227, 18.535], [2.47, 4.783, 18.334], [4.46, 6.882, 23.865], [1.642, 1.261, 22.16], [0.595, 6.58, 22.32], [6.559, 3.686, 18.156], [7.774, 8.308, 18.492], [4.92, 4.409, 24.369], [-0.031, 3.153, 20.38], [1.069, 9.983, 18.457], [5.198, 3.05, 19.661], [9.04, 8.302, 20.028], [5.749, 2.923, 23.45], [1.238, 1.224, 14.834], [-0.224, 8.393, 18.369], [3.373, 4.582, 12.815], [8.912, 9.371, 16.609], [7.073, 5.269, 13.349], [5.22, 4.132, 14.596], [0.665, 10.062, 16.527], [6.818, 7.755, 13.881], [9.6, 5.415, 16.317], [-0.415, 3.096, 15.915], [7.485, 3.029, 16.391], [8.331, 2.994, 13.905], [0.999, 5.795, 12.378], [3.742, 8.878, 15.839], [8.278, 0.577, 12.465], [2.642, 3.064, 20.328], [8.006, 3.105, 19.555]]}, "run_times": ["melt and quench of 2 cells with the learned potential PET-MAD, 64 runs (161 atoms): 1,936 to 6,638 s each on 4 vCPUs (AMD EPYC, Intel Xeon).", "r²SCAN relaxation, 128 runs (161 atoms): 107 to 960 s each on 16 vCPUs (AMD EPYC, Intel Xeon).", "HSE06 single point, 4 runs (161 atoms): 423 to 945 s each on 16 vCPUs (AMD EPYC, Intel Xeon)."]}